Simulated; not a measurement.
{"formula": "VCrFe2", "space_group": "Cmm2", "property": "magnetocrystalline anisotropy and orbital moments", "method": {"name": "r²SCAN with spin–orbit coupling, in the projected form, by second variation, summed by tetrahedra", "program": "dft", "known_error": "On 20 ferromagnetic metals in our tests, given their measured structures and orders, it had the measured easy direction for 16 and the anisotropy constant within a factor of two for 10, but another order can reverse its sign. r²SCAN has no unique form for spins that can tilt. On 60 random magnets with small cells, in the DFT code but with smearing, older PAW data and coarser k-meshes, the spin–orbit part in its multicollinear form, which we trust less, differed from the projected form's by a median of 21%, and had the other sign for 6. In the projected form, second variation came within 10% of self-consistent runs for 56 of the 58 of those that had both."}, "notes": ["The anisotropy is for 0 K, and includes the dipolar energy. We haven't tested the orbital moments against measurements.", "The remaining notes are on the crystal's structure and ground state.", "r²SCAN puts the magnetic metals Cr, Fe and Co too low in energy beside many of their compounds, so one that has been made can seem unstable, most of all where that element is among its competing phases.", "r²SCAN can give a metal moments that are too large, or that the real one lacks, and can choose the wrong order."], "values": {"anisotropy_constant_MJ_per_m3": 0.38, "anisotropy_energy_meV_per_magnetic_atom": 0.055, "easy_axis": "a", "hard_axis": "c", "direction_is_clear_of_the_k_point_error": true, "orbital_moments_μB": {"spins along a": {"V": -0.009, "Cr": -0.004, "Fe1": 0.045, "Fe2": 0.047}, "spins along b": {"V": -0.012, "Cr": -0.003, "Fe1": 0.046, "Fe2": 0.047}}}, "structure": {"cell": {"a": 2.904, "b": 3.997, "c": 8.118}, "sites": [["V", "2a", 0, 0, 0], ["Cr", "2b", 0, 0.5, 0.2545], ["Fe", "2a", 0, 0, 0.4995], ["Fe", "2b", 0, 0.5, 0.744]], "relaxed_in": "r²SCAN", "starting_structure": "a calculated one from the Alexandria database"}, "ground_state": {"method": "r²SCAN", "program": "dft", "energy_above_hull_meV_per_atom": 159, "magnetic_order": "antiferromagnetic"}, "notes_on_the_results": {"notes": ["In the calculated order, spins are parallel out to 6.24 Å, and opposed in half of the Fe1–Fe2 pairs at 6.31 Å and in 1/3 at 6.45 Å. An element's sites are numbered as they come in the structure. The real crystal's pattern can be another.", "Spin–orbit coupling is added to the collinear state by second variation. In r²SCAN the spin moments within atomic spheres are V ±0.39, Cr ±0.44, Fe1 ±2.51, Fe2 ±2.49 μB. The magnetic atoms are taken to be those of Fe1 and Fe2.", "The easiest direction is a. Spins along b cost 0.055 meV per magnetic atom more, and along c, the hardest, 0.072. The barrier between the first two is K = 0.377 MJ/m³, to within about 0.015 from the k-points and how they are summed.", "In meV per magnetic atom, the energy along b less that along a is made of +0.066 from spin–orbit coupling in second variation with smearing, −0.003 from removing the smearing and −0.008 from the dipolar fields between the atoms (without a sample's shape). Half the change in each element's spin–orbit energy is V +0.000, Cr −0.012, Fe +0.076. That splits what two elements cause together equally between them, and would add up to the first part if second order were exact.", "Orbital moments are means over a site's atoms, projected on orthogonalised (Löwdin) atomic orbitals, in second variation, and positive where parallel to the atom's spin.", "The dipolar part is summed over the spin density of the run without spin–orbit coupling. It leaves out each atom's field on itself, taking an atom to be all the points that lie nearest to it.", "In its projected form, r²SCAN sees the spin density only along the direction that is being tested, so a tilt of the spins away from that direction has no exchange field.", "The finest k-mesh has 3,840 points. The directions' energies are summed on it by tetrahedra, which have no smearing but converge more slowly with the k-mesh. The density, the spin and orbital moments and the elements' shares have a Gaussian smearing of 0.1 eV. The PAW data and the cutoff, of 561 eV, are the defaults of the DFT code."]}, "run_times": {"this_property": ["r²SCAN single point (8 atoms, 480 k-points, spin-polarised): 71 s on 4 vCPUs (Intel Xeon).", "NumPy and SciPy, dipolar sum over the spin density: 5 s on 4 vCPUs (Intel Xeon).", "r²SCAN single point with force-theorem magnetic anisotropy, continued from the converged state (8 atoms, 480 k-points, 3,840-point k-mesh for the non-self-consistent bands, spin-polarised): 9.6 min on 4 vCPUs (Intel Xeon).", "Together these used 43 vCPU-minutes."]}}